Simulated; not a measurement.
{"formula": "YPd4Zn3", "space_group": "R-3m", "property": "relaxed structure and formation energy", "method": {"name": "r²SCAN", "program": "dft", "known_error": "On alloys and other crystals with few anions or none in our tests, it missed measured formation enthalpies by 0.05 eV per atom and volumes by 1.5% on average. Its competing phases and elements may have used any of our builds. Put on one zero, their energies agreed within 0.13 meV per atom in nine of ten, but about one magnetic run in fifty ended in another state."}, "notes": ["A learned potential took the relaxation's first steps, and DFT finished it. No distortion of lower symmetry was looked for, except any that an order of spins or orbitals brings, so the crystal may be unstable against one.", "The hull is built from a list of measured and predicted phases of these elements, in the same method. Most of those were relaxed by a learned potential and then loosely by DFT, which in a few left the potential's cell as it was.", "In our tests the cohesive energies of 22 transition metals missed by 0.4 eV per atom on average, and a compound carries its elements' errors in proportion.", "The states at the Fermi level are averaged over about 0.1 eV.", "A label such as Pd1 counts that element's sites, in the structure's order.", "The formation energy is relative to hcp Y (ferromagnetic in r²SCAN, unlike the real metal; the moments lower that metal by about 40 meV per Y atom), fcc Pd (ferromagnetic in r²SCAN, unlike the real metal; the moments lower that metal by about 10 meV per Pd atom) and hcp Zn.", "Our list of phases has no other structure of this formula, so none was compared."], "values": {"formation_energy_eV_per_atom": -0.646, "energy_above_hull_meV_per_atom": 62, "cohesive_energy_eV_per_atom": 3.76, "band_gap_eV": 0.0, "states_at_fermi_level_per_eV_per_atom": 0.41, "unenhanced_sommerfeld_coefficient_mJ_per_K2_per_mol_of_atoms": 0.97, "density_g_per_cm3": 9.22, "volume_Å3_per_atom": 16.0, "magnetic_order": "none", "dimensions_of_bonding": 3, "is_polar": false, "nearest_neighbours_Å": {"Pd–Zn": 2.47, "Y–Pd": 2.88}, "neighbours": {"Y": "8 Pd (6 at 2.88 and 2 at 2.98 Å) and 6 Zn at 3.26 Å", "Pd1": "7 Zn (3 at 2.67, 1 at 2.68 and 3 at 2.69 Å), 6 Pd (3 at 2.98 and 3 at 3.08 Å) and 1 Y at 2.98 Å", "Pd2": "4 Zn (1 at 2.47 and 3 at 2.61 Å), 3 Y at 2.88 Å and 3 Pd at 2.98 Å", "Zn1": "8 Pd (2 at 2.47 and 6 at 2.67 Å) [cube]", "Zn2": "7 Pd (3 at 2.61, 1 at 2.68 and 3 at 2.69 Å), 3 Zn at 3.10 Å and 3 Y at 3.26 Å"}, "lowest_mixture_of_other_formulas": [{"formula": "PdZn", "space_group": "P4/mmm", "share_of_atoms": 0.5, "formation_energy_eV_per_atom": -0.596, "structure_is_from": "the Materials Project"}, {"formula": "YPd2Zn", "space_group": "P6_3/mmc", "share_of_atoms": 0.5, "formation_energy_eV_per_atom": -0.82, "structure_is_by_analogy": true}], "energy_above_that_mixture_meV_per_atom": 62}, "structure": {"cell": {"a": 4.373, "c": 23.191}, "sites": [["Y", "3a", 0, 0, 0], ["Pd", "6c", 0, 0, 0.1287], ["Pd", "6c", 0, 0, 0.3935], ["Zn", "3b", 0, 0, 0.5], ["Zn", "6c", 0, 0, 0.2444]], "relaxed_in": "r²SCAN", "before_relaxation": {"source": "a calculated one from the Alexandria database", "space_group": "R-3m", "cell": {"a": 4.434, "c": 23.197}, "sites": [["Y", "3a", 0, 0, 0], ["Pd", "6c", 0, 0, 0.1286], ["Pd", "6c", 0, 0, 0.3919], ["Zn", "3b", 0, 0, 0.5], ["Zn", "6c", 0, 0, 0.2458]]}}, "notes_on_the_results": {"notes": ["No lower state came from starting with parallel spins."]}, "run_times": {"relaxation_and_ground_state": ["The learned potential PET-MAD, first guess at the structure, which DFT may not use (8 atoms): 10 s on 4 vCPUs (AMD EPYC).", "r²SCAN single point, 5 runs (8 atoms): from 8 s (81 k-points, spin-polarised) to 16 s (864 k-points) on 4 vCPUs (AMD EPYC), summing to 58 s.", "r²SCAN relaxation (8 atoms, 338 k-points, 6 steps): 17 s on 4 vCPUs (AMD EPYC).", "r²SCAN single point with band energies (8 atoms, 392 k-points, bands at 180 k-points): 8 s on 16 vCPUs (AMD EPYC).", "Together these used 7.8 vCPU-minutes."]}}